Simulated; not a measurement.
{"formula": "CaLa4Sn15", "space_group": "P4/mmm", "property": "orbital make-up of the electronic states", "method": {"name": "r²SCAN, with Löwdin's projections of the states", "program": "our DFT code", "known_error": "In our tests on 61 crystals, our DFT code and VASP agreed within 0.05 eV on a centre and 1 point on a share nine times in ten, but another choice of orbitals often changes a share by 10 to 60% of itself, and typically moves a centre by 0.1 eV, or by 0.3 for an early metal's d and 0.7 for a metal's p."}, "notes": ["Our DFT code projects the states on free atoms' orbitals, made orthogonal by Löwdin's method, and our own script averages over energy, so counts and shares are approximate.", "A shell's centre is the mean energy of the middle 80% of its filled states, over all its element's atoms, and its marks are the means around their 10% and 90% points. Its count includes its share of the bonds, so a formally empty shell has one too.", "Energies are from the Fermi level, and states are counted down to −12 eV, or −17 for La 5d, Sn 5s and Sn 5p. A shell may have gaps between its marks, so its centre is a mean and needn't be a level. Weight in a distant band can pull a mark far out, and the centre too.", "Densities of states are of both spins, and are converged to about 5%, except beside narrow peaks and in dips. Those at the Fermi level are averaged over about 0.1 eV, so beside a steep edge they take in its tail.", "The rest of the states lies in shells that aren't named, such as most elements' outer s, or in no orbital, as between the atoms. Most metals' empty p shells aren't projected on, so their neighbours' counts and shares take in part of that weight.", "The empty d shell of Ca is projected on for the shares, and not for the counts.", "The d shells of Ca and La are wide enough to take in part of the neighbours' states, so their weight in the filled states and at the Fermi level can be too high.", "The f shell of La is empty in the free atom, so its count is mixed in from other states, and its weight in the filled states and at the Fermi level depends much on the projection.", "These states are calculated without spin–orbit coupling, which would split Sn 5p.", "The remaining notes are on the crystal's structure and ground state.", "r²SCAN puts grey tin, the reference for Sn, about 0.1 eV per atom too far below white tin, the metal (against the real difference in Mehl et al., arXiv:2010.07168). So a metal's formation energy can be about 0.1 eV too high for each Sn atom, as our fit to measured intermetallics also finds, with a wide scatter. That changes its energy above the hull only where elemental Sn is a competing phase."], "structure": {"cell": {"a": 4.781, "c": 24.009}, "sites": [["Ca", "1a", 0, 0, 0], ["La", "2g", 0, 0, 0.1997], ["La", "2g", 0, 0, 0.3993], ["Sn", "1c", 0.5, 0.5, 0], ["Sn", "2e", 0, 0.5, 0.5], ["Sn", "2h", 0.5, 0.5, 0.1977], ["Sn", "2h", 0.5, 0.5, 0.3997], ["Sn", "4i", 0, 0.5, 0.0971], ["Sn", "4i", 0, 0.5, 0.2991]], "relaxed_in": "r²SCAN", "starting_structure": "a calculated one from the Alexandria database"}, "values": {"filled_shells": {"La 5d": {"electrons_per_atom": 2.4, "centre_eV": -2.95, "lower_mark_eV": -7.5, "upper_mark_eV": -0.7}, "La 4f": {"electrons_per_atom": 0.2, "centre_eV": -1.21, "lower_mark_eV": -4.4, "upper_mark_eV": -0.1}, "Sn 5s": {"electrons_per_atom": 1.5, "centre_eV": -7.05, "lower_mark_eV": -9.5, "upper_mark_eV": -2.7}, "Sn 5p": {"electrons_per_atom": 2.5, "centre_eV": -2.8, "lower_mark_eV": -7.2, "upper_mark_eV": -0.7}}, "states_at_the_fermi_level_per_eV_per_atom": 0.6, "mean_states_per_eV_per_atom_in_ranges_from_the_fermi_level": {"−1.5 to 0 eV": 0.46, "−0.3 to 0 eV": 0.48, "0 to 0.3 eV": 0.6, "0 to 1.5 eV": 0.6}, "shares_at_the_fermi_level_percent": {"Sn 5p": 59, "La 5d": 16, "Sn 5s": 10, "La 4f": 8, "Ca 3d": 2, "the rest": 4}, "states_at_the_fermi_level_per_eV_per_atom_of_its_element": {"Ca 3d": 0.25, "La 5d": 0.48, "La 4f": 0.25, "Sn 5s": 0.083, "Sn 5p": 0.47}}, "ground_state": {"method": "r²SCAN", "program": "our DFT code", "energy_above_hull_meV_per_atom": 13, "magnetic_order": "none"}, "notes_on_the_results": {"notes": ["Within 1.5 eV of the Fermi level the density of states, per eV and atom and averaged over about 0.1 eV, is highest (0.65) at +0.70 eV. Within 1.5 eV of the Fermi level it is lowest (0.28) at −0.45 eV."]}, "run_times": {"this_property": ["Our DFT code, r²SCAN single point with density of states, 2 runs (20 atoms, 192 k-points, 588-point k-mesh for the density of states): 41 to 71 s each on 16 vCPUs.", "Of these, the runs added for the analysis of the shells (methods run: r²SCAN) used 19 vCPU-minutes.", "Of these, the runs added for the analysis of the Fermi level (methods run: r²SCAN) used 11 vCPU-minutes.", "A calculation may also rest on runs that weren't added for it."]}}